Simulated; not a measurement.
{"formula": "La3Te4", "space_group": "I-43d", "property": "sound speeds, the Debye temperature, and rough estimates of the thermal conductivity", "method": {"name": "Christoffel's equation for sound, starting from the crystal as relaxed in vdW-DF-cx", "program": "VASP 6.6.1", "run_in": "vdW-DF-cx", "by_quantity": ["Debye temperature, longitudinal speed of sound, transverse speed of sound: vdW-DF-cx, from the elastic constants"], "in_general": "The elastic constants, from strained cells in the ground state's own method, give the speeds and the Debye temperature. Cahill's model gives the conductivity of a glass, and Slack's formula a rough one for the crystal, with no scattering calculated and the anharmonicity guessed from Poisson's ratio. In our test on 51 measured crystals, with r²SCAN's elastic constants, Slack's was typically off by a factor of 2.6, either way. The ground state's own program gives the stresses. Our own scripts fit the elastic constants to them, and apply the published formulas."}, "structure": {"cell": {"a": 9.558}, "sites": [["La", "12a", 0.375, 0, 0.25], ["Te", "16c", 0.0767, 0.0767, 0.0767]], "relaxed_in": "vdW-DF-cx", "starting_structure": "a measured one from the Crystallography Open Database"}, "values": {"longitudinal_sound_speed_of_a_polycrystal_in_km/s": 3.71, "shear_sound_speed_of_a_polycrystal_in_km/s": 2.02, "Debye_mean_of_the_sound_speeds_in_km/s": 2.25, "highest_sound_speed_in_any_direction_in_km/s": 3.89, "lowest_sound_speed_in_any_direction_in_km/s": 1.88, "acoustic_impedance_of_a_polycrystal_in_MRayl": 26.2, "Debye_temperature_from_the_elastic_constants_in_K": 213, "least_lattice_thermal_conductivity_at_300_K_by_Cahill's_model_in_W/(m_K)": 0.42, "lattice_thermal_conductivity_at_300_K_by_Slack's_formula_in_W/(m_K)": null}, "notes_on_the_results": {"notes": ["Sound, from the elastic constants by VASP's vdW-DF-cx: in a polycrystal 3.71 km/s lengthwise and 2.02 in shear, from a bulk modulus of 58.8 GPa, a shear modulus of 28.9 GPa and a density of 7.05 g/cm³. Its acoustic impedance is 26.2 MRayl.", "The three waves' speeds in km/s are 3.89, 1.88 and 1.88 along a. Over all directions they range from 1.88 to 3.89.", "Debye temperature: 213 K, from a mean speed of 2.25 km/s, which is over the single crystal's directions and weights the slowest waves most.", "Cahill's model gives 0.42 W/(m K) at 300 K for the conductivity that its lattice would have as a glass, which is roughly the least that it could have.", "In vdW-DF-cx it is a metal, whose electrons carry and scatter heat, so Slack's estimate is left out."]}, "run_times": {"this_calculation": ["The learned potential PET-OMat, finite-difference Hessian to precondition DFT's relaxation, 2 runs (14 atoms): 9 s each on 4 vCPUs (Intel Xeon).", "VASP, vdW-DF-cx relaxation in a fixed cell for the elastic constants, 2 runs (14 atoms, 7×7×7 k-mesh): 19 min (3 steps) and 27 min (4 steps) on 16 vCPUs.", "Together these used 12 vCPU-hours."]}}